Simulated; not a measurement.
{"formula": "LiGaS2", "space_group": "Pna2_1", "property": "the gap in a hybrid made for molecules, with unscreened exchange at long range", "method": {"name": "a long-range corrected hybrid, starting from the crystal as relaxed in r²SCAN", "program": "dft", "settings": {"hybrid": "LC-wPBE"}, "run_in": "LC-ωPBE", "as_run": ["The DFT code calculated the crystal as relaxed in r²SCAN, with no atom moved, in LC-ωPBE, which has no exact exchange at short range and 100% at long range, on PBE."], "in_general": "CAM-B3LYP (Yanai et al., 2004) and LC-ωPBE (Vydrov and Scuseria, 2006) lack a crystal's screening. Spin–orbit coupling and zero-point motion are left out. Allowing for those, in our tests CAM-B3LYP's gaps were 1 to 3 eV too wide in semiconductors and main-group oxides, and LC-ωPBE's 4 to 5, reaching 5 and 7 with partly filled d shells. CAM-B3LYP was within about 1 eV in alkali halides and alkaline-earth fluorides. The DFT code gives the levels and the moments. Our own scripts find the band edges, taking levels between the k-mesh's points from a like hybrid of shorter range."}, "notes": ["The DFT code calculated the crystal as relaxed in r²SCAN, with no atom moved, in LC-ωPBE, which has no exact exchange at short range and 100% at long range, on PBE."], "structure": {"cell": {"a": 6.532, "b": 7.87, "c": 6.244}, "sites": [["Li", "4a", 0.0854, 0.1224, 0], ["Ga", "4a", 0.0734, 0.626, 0.0037], ["S", "4a", 0.0663, 0.6163, 0.3699], ["S", "4a", 0.0944, 0.1363, 0.3892]], "relaxed_in": "r²SCAN", "starting_structure": "a measured one from the Crystallography Open Database"}, "values": {"band_gap_by_LC-ωPBE_in_eV": 9.28}, "notes_on_the_results": {"notes": ["Band gap (LC-ωPBE): 9.28 eV, direct, at Γ. r²SCAN's own gap is 3.66 eV, and direct."]}, "run_times": {"this_calculation": ["LC-ωPBE single point (16 atoms, 3×3×3 k-mesh): 89 s on 16 vCPUs (AMD EPYC).", "The DFT code, double-range-separated hybrid single point with band energies (16 atoms, 3×3×3 k-mesh, bands at 7 k-points): 2.3 min on 16 vCPUs (AMD EPYC).", "Together these used 60 vCPU-minutes."]}}